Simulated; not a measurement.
{"title": "Selective deposition: the packing of a layer of BuPO₃H₂ [butylphosphonic acid] on bare Mo(110)", "series": [{"series": "Selective deposition: a layer of BuPO₃H₂ [butylphosphonic acid] on each surface", "what_changes": "the surface"}, {"series": "Selective deposition: a layer of each inhibitor on bare Mo(110)", "what_changes": "the inhibitor"}], "layer": "a layer of PC₄H₁₀O₃ from BuPO₃H₂, held by O–Mo bonds", "equation": "BuPO₃H₂ → PC₄H₁₀O₃* + ½ H₂", "notation": "A star marks what is bound to the surface.", "method": {"slab": "The slab was cut from the bulk crystal, with 4 atomic layers. The lowest 2 are held at the bulk's places. Its pattern was then repeated in a wider cell. For this record DFT relaxed all but the 44 held atoms of the slab's 88 (Mo₈₈), in a periodic cell of 12.96 by 13.34 Å at 117° (1.54 nm²) that is 27.5 Å high.", "dft": "Plane-wave PAW DFT, with a cutoff of 540 eV (around which the plane waves fade out), a 2×2 mesh of k-points shifted from Γ by 0.5 and 0.5 of a step, Gaussian smearing of 0.2 eV and a dipole correction. Each gas is one molecule in a box, at the same cutoff. Structures were converged on r²SCAN+rVV10's own forces, nearly always to 0.04 eV/Å, and to 0.1 unless a doubt says otherwise, by our optimiser, in which a learned potential only chooses the next point. Each energy is then a single point with a search for lower electronic states, magnetic ones included. The values in optB88-vdW, rev-vdW-DF2 and RPBE are such single points on r²SCAN+rVV10's structures, and not those methods' own minima or saddles. RPBE has no dispersion term, so can put a state that dispersion binds, as it does a large adsorbed molecule, far too high.", "form": "Its form is the product of a first reaction on the clean face: scission of its O–H bond. Our rule on r²SCAN+rVV10's rates picked it as the likeliest to last, of the forms that were calculated. The hydrogen that it leaves on the face is taken to go as H₂, with no barrier calculated. The fragment may well go on to lose more, which this layer leaves out.", "search": "Molecules were added one at a time, from 981 starts in all, which the potential PET-MAD (PET-MAD-S 1.6, learned from r²SCAN without spin), with D3(BJ) added, relaxed and ranked. The molecules could change their sites, and evenly spaced starts were tried too. The best were also annealed from 450 K with a second learned potential. At each listed coverage DFT took a few steps from the best few of each search, and relaxed the lowest. A lower packing may exist.", "lower_forms": "In r²SCAN+rVV10, the search for a precursor's reactions on this layer found the layer with a hole 0.31 eV lower. In r²SCAN+rVV10, a start from the packing of an inhibitor with other tails found the cell with 3 molecules 0.04 eV lower, the cell with 4 molecules 0.16 eV lower, the cell with 5 molecules 0.26 eV lower, the cell with 6 molecules 0.19 eV lower and the cell with 8 molecules 0.19 eV lower. DFT relaxed each such form, in which molecules or protons have moved, and perhaps some of the face's own atoms and bonds. The energies below are the lowest forms', but the structures, their other properties and the run times are the first search's. RPBE wasn't run on all those forms, so some energies lack it."}, "known_errors": ["This method's transition states missed our check against measurements: r²SCAN+rVV10 put 18 of 19, mostly of small molecules on silicon and metals, lower against the gas than experiments do, and was off by 0.38 eV on average (76% of their mean size, or 3.7 decades in a rate at 250 °C), and rev-vdW-DF2 by 0.30 eV (59%). A second check judged r²SCAN+rVV10's mean errors by pass marks that we fixed beforehand. Its measurements are mostly of small molecules, and its desorptions mostly of weakly bound ones, near 200 K. The 55 free-energy barriers to desorption from metals were 22% off, mostly too high, which passes, but is no better than guessing one value for all (rev-vdW-DF2 was 30% off, mostly too low, and misses). Without Au and Ag r²SCAN+rVV10's error is 32%, which would miss. The 31 on bare oxides and graphite were 18% off, which passes (rev-vdW-DF2 was 29% off, and misses). The 20 prefactors of desorption were 1.5 decades off, mostly too high, which only just passes, but is no better than guessing one value for all. The 16 free-energy barriers to a first reaction on metals were 26% off, mostly too low, which misses (rev-vdW-DF2 was 26% off, mostly too low, and misses). The 14 free-energy barriers to a layer's decomposition on metals were 51% off, mostly too high, which misses, and is no better than guessing one value for all (rev-vdW-DF2 was 50% off, and misses). The worst was four times too high, in a perfect layer that left its fragments no free site, and 3 more layers gave no value. The 10 chances that a precursor reacts at a collision were 4.2 decades off, too high in 8, which misses, and is no better than guessing one value for all (rev-vdW-DF2 was 4.0 decades off, too high in 8, and misses). About half of those references are our estimates from the dose that saturates a face, whereas the calculation is for its best site. The 12 chances that H₂ or CH₄ reacts at a collision with a metal were 1.6 decades off, too high in 12, which passes (rev-vdW-DF2 was 1.0 decades off, too high in 10, and passes). The 43 full layers' densities were 27% off, which misses. On metals the outcome was right for 42 of 43 molecules that react on heating, and 18 of 27 that leave whole, which misses. Another 5 of its slowest cases hadn't ended. No rate was checked for a precursor of Mo, Ru or Hf, on a native oxide, or for any precursor on a layer.", "Of 30 random early layers that were searched again, twice as hard and from another seed, 28 (nine on conductors) were compared in r²SCAN+rVV10, as the other two had since been given another form. The full layer's count changed in 10 (36%), by one molecule in seven and by two in three, so its density is rough. At the same coverage the mean energy of adding moved by 0.05 eV on average (4% of its mean size), either way. The first molecule's moved by over 0.1 eV in five, and by 0.69 eV (32%) at most.", "Every molecule takes one form, that of the first on the clean face, and counts only if it lies about as close to the face as that. Later reactions, such as further bonds to the face or cross-links, are left out, as are the barriers to adding each molecule. The cell holds a whole number of molecules, so the density comes in steps of 0.65 per nm². A real layer has disorder and gaps that so small a cell can't show.", "Energies are electronic ones, extrapolated to no smearing, with no zero-point, thermal or entropy terms and no spin–orbit coupling. They hold for this slab and coverage, and the slab's size wasn't varied for this case.", "These are calculated steps on ideal slabs, and no forecast of whether or where a film grows, even where the methods agree. A rule that we built on such steps called 22 of 50 published cases of selective deposition rightly (44%), where always saying “no selectivity” gets 25."], "doubts": ["Some of these results are doubtful; see the notes after them."], "coverages": {"about": "An energy of adding is the equation's, for each molecule that was added since the row before, and is negative where that is favourable. Heights are those of each molecule's top atom above the clean face's four highest heavy atoms. The hidden share and the widest opening (a circle's diameter) are of the molecules' van der Waals spheres, seen from straight above. The spacing is the mean distance to the nearest molecule's foot. Charges are Bader's, for each molecule's largest fragment. All but the energies are r²SCAN+rVV10's.", "in_order": [{"molecules": 0, "per_nm2": 0.0, "dipole_e_Å": 0.1, "work_function_eV": 4.76}, {"molecules": 1, "per_nm2": 0.7, "energy_of_adding_eV": {"r²SCAN+rVV10": -3.11, "rev-vdW-DF2": -2.81, "optB88-vdW": -2.94, "RPBE": -1.25}, "bonds_to_the_face": {"O–Mo": {"for_each_molecule": 4.0, "mean_Å": 2.26}}, "heights_Å": [5.7], "spacing_Å": 13.0, "hidden_share": 0.24, "widest_opening_Å": 8.8, "charge_e": -0.76, "dipole_e_Å": 0.74, "work_function_eV": 4.01}, {"molecules": 2, "per_nm2": 1.3, "bonds_to_the_face": {"O–Mo": {"for_each_molecule": 4.0, "mean_Å": 2.28}}, "heights_Å": [4.9, 5.7], "spacing_Å": 5.5, "hidden_share": 0.5, "widest_opening_Å": 4.9, "charge_e": -0.79, "dipole_e_Å": 1.17, "work_function_eV": 3.49}, {"molecules": 3, "per_nm2": 2.0, "bonds_to_the_face": {"O–Mo": {"for_each_molecule": 4.0, "mean_Å": 2.29}}, "heights_Å": [4.9, 5.5, 5.7], "spacing_Å": 5.4, "hidden_share": 0.75, "widest_opening_Å": 4.1, "charge_e": -0.79, "dipole_e_Å": 1.49, "work_function_eV": 3.11}, {"molecules": 4, "per_nm2": 2.6, "bonds_to_the_face": {"O–Mo": {"for_each_molecule": 4.0, "mean_Å": 2.31}}, "heights_Å": [5.7, 5.7, 5.8, 7.1], "spacing_Å": 5.4, "hidden_share": 0.89, "widest_opening_Å": 1.6, "charge_e": -0.79, "dipole_e_Å": 1.67, "work_function_eV": 2.88}, {"molecules": 5, "per_nm2": 3.3, "bonds_to_the_face": {"O–Mo": {"for_each_molecule": 3.6, "mean_Å": 2.29}}, "heights_Å": [5.7, 6.9, 6.9, 7.9, 8.3], "spacing_Å": 4.8, "hidden_share": 0.95, "widest_opening_Å": 1.3, "charge_e": -0.77, "dipole_e_Å": 1.78, "work_function_eV": 2.76}, {"molecules": 6, "per_nm2": 3.9, "bonds_to_the_face": {"O–Mo": {"for_each_molecule": 3.5, "mean_Å": 2.28}}, "heights_Å": [6.4, 8.0, 8.2, 8.3, 8.5, 8.6], "spacing_Å": 4.7, "hidden_share": 0.97, "widest_opening_Å": 0.7, "charge_e": -0.77, "dipole_e_Å": 1.96, "work_function_eV": 2.53}, {"molecules": 7, "per_nm2": 4.6, "bonds_to_the_face": {"O–Mo": {"for_each_molecule": 3.3, "mean_Å": 2.3}}, "heights_Å": [7.7, 8.0, 8.1, 8.1, 8.2, 8.3, 8.7], "spacing_Å": 4.3, "hidden_share": 0.99, "widest_opening_Å": 0.4, "charge_e": -0.75, "dipole_e_Å": 2.01, "work_function_eV": 2.47}, {"molecules": 8, "per_nm2": 5.2, "bonds_to_the_face": {"O–Mo": {"for_each_molecule": 2.9, "mean_Å": 2.27}}, "heights_Å": [8.3, 8.3, 8.4, 8.6, 8.6, 8.7, 8.9, 8.9], "spacing_Å": 3.9, "hidden_share": 1.0, "widest_opening_Å": 0.2, "charge_e": -0.74, "dipole_e_Å": 2.04, "work_function_eV": 2.43}, {"molecules": 9, "is": "the full layer", "bonds_to_the_face": {"O–Mo": {"for_each_molecule": 2.8, "mean_Å": 2.26}}, "heights_Å": [8.7, 8.8, 8.9, 8.9, 8.9, 8.9, 8.9, 9.0, 9.0], "spacing_Å": 3.9, "hidden_share": 1.0, "widest_opening_Å": 0.0, "charge_e": -0.73, "dipole_e_Å": 1.95, "work_function_eV": 2.53}, {"molecules": 10, "per_nm2": 6.5, "is": "one more than the full layer", "bonds_to_the_face": {"O–Mo": {"for_each_molecule": 2.3, "mean_Å": 2.2}}, "formulas_after_protons_moved": {"PC₄H₁₀O₃": 6, "PC₄H₉O₃": 2, "PC₄H₁₁O₃": 2}, "heights_Å": [8.8, 8.9, 9.0, 9.1, 9.1, 9.2, 9.2, 9.4, 9.6, 9.8], "spacing_Å": 3.5, "hidden_share": 1.0, "widest_opening_Å": 0.0, "charge_e": -0.7, "dipole_e_Å": 1.79, "work_function_eV": 2.72}]}, "full_layer": {"criterion": "By our own criterion the layer is full once further molecules would each gain over 2.0 eV less than the first, on average. That is, roughly and within bounds of our own, how much more weakly a molecule could bind and still be taken up and stay at 200 °C.", "molecules": 9, "count_by_each_method_among_the_listed_coverages": {"r²SCAN+rVV10": 8, "rev-vdW-DF2": 8, "optB88-vdW": 8, "RPBE": 7}}, "values": [{"quantity": "the energy of adding the first molecule", "eV": {"r²SCAN+rVV10": -3.11, "rev-vdW-DF2": -2.81, "optB88-vdW": -2.94, "RPBE": -1.25}, "agreement": "The slab's 3 methods with dispersion agree on the sign, and span 0.30 eV, or 10% of r²SCAN+rVV10's value. RPBE, without dispersion, has the same sign as r²SCAN+rVV10."}, {"quantity": "the mean energy of adding a molecule, up to the full layer", "eV": {"r²SCAN+rVV10": -2.82, "rev-vdW-DF2": -2.49, "optB88-vdW": -2.77, "RPBE": -0.29}, "agreement": "The slab's 3 methods with dispersion agree on the sign, and span 0.33 eV, or 12% of r²SCAN+rVV10's value. RPBE, without dispersion, has the same sign as r²SCAN+rVV10."}], "notes": ["On a 3×3 mesh of k-points, r²SCAN+rVV10 moves the first molecule's energy by +0.00 eV (0%).", "On a 3×3 mesh of k-points, r²SCAN+rVV10 moves the full layer's mean energy by +0.01 eV (0%).", "optB88-vdW's values are less sure, since the program warned of the cell with 9 molecules, the cell with 10 molecules and the layer with a hole (density in vacuum).", "rev-vdW-DF2's values are less sure, since the program warned of the cell with 9 molecules, the cell with 10 molecules and the layer with a hole (density in vacuum).", "RPBE's values are less sure, since the program warned of the cell with 10 molecules and the layer with a hole (density in vacuum)."], "structure": {"about": "The full layer as r²SCAN+rVV10 relaxed it, in Å, without the hydrogens on carbon. The vacuum lies along +z.", "cell_in_the_plane": [[12.96, 0.0], [-6.1, 11.86]], "molecules": ["C 2.54 0.78 20.68; C 3.24 0.20 19.45; C 3.11 1.09 18.22; C 3.85 0.48 17.04; P 4.03 1.49 15.56; O 5.29 1.02 14.81; O 2.88 1.59 14.55; O 4.24 2.88 16.22; H 4.77 3.49 15.59", "C 0.52 4.77 20.63; C 1.27 4.18 19.45; C 1.22 5.06 18.20; C 2.00 4.42 17.06; P 2.07 5.36 15.53; O 3.22 4.93 14.62; O 0.74 5.32 14.77; O 2.28 6.80 16.07; H 2.74 7.45 15.43", "C -1.33 8.57 20.47; C -0.63 8.02 19.23; C -0.69 8.98 18.05; C 0.01 8.38 16.82; P -0.02 9.38 15.33; O 1.27 9.22 14.49; O -1.21 9.12 14.38; O -0.13 10.79 15.95; H -0.29 11.61 15.36", "C 1.38 11.40 20.67; C 2.08 10.79 19.47; C 1.91 11.63 18.20; C 2.64 10.98 17.02; P 2.87 11.98 15.54; O 4.15 11.49 14.84; O 1.75 12.06 14.49; O 3.00 13.38 16.18; H 3.53 14.00 15.56", "C 5.47 3.51 20.68; C 6.23 2.94 19.49; C 6.24 3.86 18.28; C 7.05 3.25 17.14; P 7.11 4.19 15.61; O 8.37 3.94 14.80; O 5.85 3.96 14.77; O 7.08 5.65 16.15; H 7.58 6.28 15.52", "C 3.49 7.39 20.61; C 4.24 6.86 19.40; C 4.17 7.80 18.20; C 4.98 7.23 17.03; P 5.02 8.23 15.53; O 6.18 7.85 14.60; O 3.71 8.21 14.73; O 5.17 9.64 16.16; H 4.86 10.40 15.55", "C -4.42 6.10 20.67; C -3.68 5.54 19.47; C -3.77 6.43 18.24; C -3.02 5.82 17.06; P -2.97 6.79 15.55; O -1.84 6.34 14.62; O -4.28 6.87 14.76; O -2.75 8.21 16.17; H -3.00 8.96 15.55", "C -0.39 -1.85 20.66; C 0.34 -2.41 19.44; C 0.25 -1.50 18.22; C 0.98 -2.12 17.04; P 1.09 -1.21 15.48; O 2.37 -1.71 14.80; O -0.06 -1.23 14.46; O 1.18 0.24 16.03; H 1.03 1.01 15.41", "C -2.52 2.14 20.72; C -1.79 1.53 19.54; C -1.81 2.42 18.30; C -1.03 1.77 17.16; P -0.94 2.71 15.63; O 0.32 2.36 14.83; O -2.18 2.53 14.75; O -0.89 4.17 16.15; H -0.34 4.77 15.53"], "atoms_of_the_face_that_they_are_bonded_to": "Mo 6.07 6.51 12.58; Mo 4.20 11.32 12.61; Mo 3.82 8.62 12.56; Mo 3.45 5.88 12.61; Mo 8.04 1.56 12.58; Mo 1.52 10.74 12.73; Mo 1.14 8.07 12.53; Mo 0.73 5.39 12.60; Mo 5.75 3.79 12.62; Mo 5.36 1.07 12.61; Mo -1.13 10.26 12.49; Mo -1.51 7.57 12.74; Mo -1.94 4.92 12.59; Mo 3.06 3.23 12.67; Mo 2.66 0.58 12.59; Mo -3.81 9.73 12.58; Mo 8.75 7.03 12.59; Mo 8.40 4.27 12.65; Mo 0.37 2.67 12.63; Mo 0.04 -0.02 12.55; Mo 6.48 9.17 12.74; Mo 10.68 2.19 12.62"}, "notes_on_the_results": {"doubts": ["The program warned of the cell with 10 molecules (density in vacuum)."]}, "run_times": ["search for a layer's packing with the learned potential PET-MAD and D3(BJ), 10 runs (106 to 268 atoms): 366 to 2,038 s each on 32 vCPUs (AMD EPYC, Intel Xeon).", "r²SCAN+rVV10 relaxation, with the learned potential PET-MAD choosing the steps, 3 runs (88 to 232 atoms): 124 to 1,180 s each on 16 vCPUs (AMD EPYC).", "r²SCAN+rVV10 single point, with a search for lower electronic states, 13 runs (88 to 268 atoms): 1,236 to 2,242 s each on 16 vCPUs (AMD EPYC, Intel Xeon).", "anneals by molecular dynamics, and relaxations with a learned potential, and not DFT, 10 runs (106 to 268 atoms): 122 to 202 s each on one shared H100.", "r²SCAN+rVV10 start of a relaxation, with the learned potential PET-MAD choosing the steps, 50 runs (106 to 268 atoms): 224 to 882 s each on 16 vCPUs (AMD EPYC, Intel Xeon).", "r²SCAN+rVV10 relaxation of a molecule in the DFT code, with the learned potential PET-MAD choosing the steps, 2 runs (2 to 19 atoms): 11 to 40 s each on 8 vCPUs (AMD EPYC).", "r²SCAN+rVV10 single point of a molecule in the DFT code, with a search for lower electronic states, 2 runs (2 to 19 atoms): 20 to 58 s each on 8 vCPUs (AMD EPYC).", "search for a layer's weakest molecule with the learned potential PET-MAD and D3(BJ) (250 atoms): 269 s on 16 vCPUs (AMD EPYC).", "rev-vdW-DF2 single point, with a search for lower electronic states, 12 runs (88 to 268 atoms): 695 to 1,425 s each on 16 vCPUs (AMD EPYC).", "optB88-vdW single point, with a search for lower electronic states, 12 runs (88 to 268 atoms): 589 to 1,972 s each on 16 vCPUs (AMD EPYC, Intel Xeon).", "RPBE single point, with a search for lower electronic states, 12 runs (88 to 268 atoms): 611 to 1,810 s each on 16 vCPUs (AMD EPYC, Intel Xeon).", "rev-vdW-DF2 single point of a molecule in the DFT code, with a search for lower electronic states, 2 runs (2 to 19 atoms): 18 to 37 s each on 8 vCPUs (AMD EPYC).", "optB88-vdW single point of a molecule in the DFT code, with a search for lower electronic states, 2 runs (2 to 19 atoms): 16 to 42 s each on 8 vCPUs (AMD EPYC).", "RPBE single point of a molecule in the DFT code, with a search for lower electronic states, 2 runs (2 to 19 atoms): 9 to 25 s each on 8 vCPUs (AMD EPYC).", "r²SCAN+rVV10 single point, with a search for lower electronic states, 3 runs (88 to 250 atoms): 1,203 to 1,255 s each on 32 vCPUs (AMD EPYC, Intel Xeon)."]}